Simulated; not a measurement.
{"formula": "RhIr", "space_group": "P4/mmm", "property": "optical response and colour of a metal", "method": {"name": "r²SCAN", "program": "dft", "known_error": "In our tests on 21 metals, its reflectance near 633 nm missed the measured one by 4 percentage points in the median, but by 19 to 28 in copper, TiN and AuAl₂, and in an earlier test by 38 in VN."}, "notes": ["The spectrum is that of independent particles, without local fields or spin–orbit coupling. The free electrons' damping isn't calculated, but taken as 0.1 eV. The transitions between bands are smeared by 0.1 eV, and their lifetimes, which would smooth peaks and dips, are left out.", "A reflectance is a flat surface's at normal incidence, and the colour is that of its mirror reflection in daylight. They and ε are means over polarisations. The film is free-standing and has that mean ε, and the sunlight is AM1.5G. The sphere is far smaller than the wavelength, and a value for a range is a mean over photon energy.", "The lowest plasmon is taken as the first energy at which ε₁ rises through zero with an ε₂ under 2, or under 5 if that zero is sharp."], "caution": "The crystal's structure or ground state is in some doubt; see the notes after the results.", "structure": {"cell": {"a": 2.699, "c": 3.829}, "sites": [["Rh", "1a", 0, 0, 0], ["Ir", "1d", 0.5, 0.5, 0.5]], "relaxed_in": "r²SCAN", "starting_structure": "a calculated one from the Alexandria database"}, "values": {"unscreened_plasma_energy_of_free_electrons_eV": 9.98, "least_unscreened_plasma_energy_over_polarisations_eV": 9.85, "polarisation_of_plasmon_and_onset": "none, as they are those of the mean ε", "lowest_plasmon_eV": null, "interband_onset_eV": null, "reflectance_percent": {"450 nm": 77, "550 nm": 79, "633 nm": 79, "650 nm": 79}, "permittivity_at_633_nm": {"ε1": -32, "ε2": 40}, "interband_ε2": {"0.5 eV": 125, "0.75 eV": 69, "1 eV": 51, "1.25 eV": 45, "1.5 eV": 44, "2 eV": 37, "3 eV": 16, "5 eV": 3.8}, "plasmonic_quality_−ε1/ε2_at_633_nm": 0.81, "colour_CIELAB": {"L*": 91, "a*": -1, "b*": 1, "C*": 2}, "sunlight_absorbed_by_an_opaque_piece_percent": 18, "daylight_through_a_10_nm_film_percent": 8, "width_of_hyperbolic_range_eV": 0.0, "absorption_of_a_small_sphere_in_water_um2_per_um3": {"400 to 700 nm": 6.3, "700 to 1350 nm": 1.7}, "mean_interband_ε2_from_800_to_2500_nm": 60}, "ground_state": {"method": "r²SCAN", "program": "dft", "energy_above_hull_meV_per_atom": 14, "magnetic_order": "none"}, "notes_on_the_results": {"notes": ["The free electrons' plasma energy is 9.98 eV (10.0 across c and 9.9 along c). The mean ε₁ first rises through zero at 9.04 eV, but with an ε₂ of 2.2 that is too damped to count as a plasmon. With such a loss a zero counts only if its width is under a fifth of its energy, and this one's width is 2.48 eV. The mean ε has no plasmon up to 24 eV.", "The mean ε₂ of the transitions between bands is already over 1 at 0.3 eV, the lowest energy that is looked at, so no onset is given.", "The absorption of a small sphere of it in water has no strong, clear peak between 0.5 and 5 eV, but rises to 58 μm² per μm³ by 5 eV. The sphere's plasmon needs ε₁ near −3.5 and a small ε₂.", "The remaining notes are on the crystal's structure and ground state.", "Another structure of this formula, one from the Materials Project in space group R-3m, lies 11 meV per atom below the crystal."]}, "run_times": {"this_property": ["r²SCAN single point with independent-particle optics (2 atoms, 2,016 k-points, 1,008-point k-mesh for the optics, 39 bands, k·p interpolation between the k-points): 26 s on 4 vCPUs (Intel Xeon)."]}}